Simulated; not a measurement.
{"formula": "MoNiP2", "space_group": "P6_3/mmc", "property": "Bader charges", "method": {"name": "r²SCAN, with Bader's analysis of the density", "program": "our DFT code", "known_error": "In our tests on over 100 crystals, our DFT code's and VASP's mean charges of an element differed by 0.01 e in the median, and by about 0.3 e at most, in perchlorates, where our DFT code's match a calculation with all the electrons."}, "notes": ["A Bader charge is not an oxidation state: in a salt it's usually smaller, and in an alloy it also counts how the atoms share the space.", "Our own script averages the atoms' charges, and gives any maximum of the density on a bond between two like atoms of a non-metal or metalloid to those atoms.", "Electrons between the atoms, as in an electride, count as an atom's unless the density has a maximum there."], "structure": {"cell": {"a": 3.333, "c": 11.124}, "sites": [["Mo", "2b", 0, 0, 0.25], ["Ni", "2a", 0, 0, 0], ["P", "4f", "1/3", "2/3", 0.1121]], "relaxed_in": "r²SCAN", "starting_structure": "a calculated one from the Materials Project"}, "values": {"mean_charges_e": {"Mo": 0.91, "Ni": 0.2, "P": -0.56}, "mean_basin_volumes_Å3": {"Mo": 13.6, "Ni": 9.8, "P": 15.1}}, "ground_state": {"method": "r²SCAN", "program": "our DFT code", "energy_above_hull_meV_per_atom": 0, "magnetic_order": "none"}, "run_times": {"this_property": ["Our DFT code, r²SCAN single point with Bader charges (8 atoms, 1,125 k-points): 16 s on 4 vCPUs (AMD EPYC)."]}}